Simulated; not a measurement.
{"formula": "Zn2Si2AsP3", "space_group": "C2", "property": "point defect", "of": {"defect": "Al on Si's site"}, "method": {"name": "HSE06 supercell at one k-point, with the atoms held where r²SCAN left them after a search in PBEsol, and corrected for its size", "program": "VASP 6.6.1, with our DFT code for the band gap and the permittivities, and pydefect 0.10.1 for the correction", "known_error": "Only two deep acceptors' levels were checked, which were 0.06 and 0.13 eV deeper than measured."}, "notes": ["Charges from +1 to −1 were calculated, in a supercell of 48 atoms whose images lie 10.1 Å apart. There, at one k-point, VASP relaxed six defect structures with PBEsol, and then, with r²SCAN, the best at each charge that the defect held. A relaxation stops, often at its first step in the second functional, once it is predicted to gain under 4 meV more in the first or 8 meV in the second, and that gain is counted. One that runs out of steps may have up to 50 meV left. The size correction (after Kumagai and Oba) uses a static permittivity of 11.5 to 11.6 by axis.", "Only the nearest neighbours are listed, so longer bonds may be left out.", "A shallow level's depth isn't the hybrid's own, since the model takes its mass and permittivity from the study in r²SCAN.", "The remaining notes are on the crystal's structure and ground state.", "The gap in r²SCAN is typically 20 to 30% too narrow, by our tests."], "caution": "Some of these results are doubtful; see the notes after them.", "structure": {"cell": {"a": 11.867, "b": 5.424, "c": 5.443, "beta": 116.99}, "sites": [["Zn", "4c", 0.1287, 0, 0.8704], ["Si", "4c", 0.1269, 0.5136, 0.3824], ["As", "2a", 0, 0.2698, 0], ["P", "2b", 0, 0.7427, 0.5], ["P", "4c", 0.2499, 0.7595, 0.268]], "relaxed_in": "r²SCAN", "starting_structure": "a calculated one from the Materials Project"}, "values": {"host_band_gap_eV": 1.9, "stable_charges": [0, -1], "transition_levels": [{"charges": "0/-1", "above_valence_band_eV": 0.04, "below_conduction_band_eV": 1.86, "kind": "shallow acceptor"}]}, "ground_state": {"method": "r²SCAN", "program": "our DFT code", "energy_above_hull_meV_per_atom": 4, "magnetic_order": "none"}, "notes_on_the_results": {"notes": ["VASP then ran HSE06 on two of the defect's structures and on the perfect cell, with the atoms held. Those are the states that were stable in r²SCAN or might become so, and the hybrid hasn't tested any other charge. The valence-band top is the perfect cell's highest level, moved by r²SCAN's step from its k-point to the true top, and the gap of 1.9 eV is HSE06's by our DFT code.", "As the Fermi level rises through the gap, the defect's charge goes from 0 to −1. (0/−1) is shallow: no deeper state of its hole was found, and a hydrogen-like model with a calculated band mass of 0.35 free-electron masses binds it by roughly 0.036 eV. No positive state was found to be stable in the gap.", "Counting from the valence-band top, the study from r²SCAN's energies, in the same gap, has (0/−1) shallow, about 0.036 eV from its own band's edge by a hydrogen-like model.", "At a charge of −1, it has 3 P at 2.33 Å and 1 As at 2.40 Å, where Si had 3 P at 2.26 Å and 1 As at 2.35 Å.", "In HSE06 some of the charge is in a band at a charge of 0, so that state is left out.", "These further numbers aren't settled. A state at a charge of 0 isn't counted, since some of the charge is in a band. If it is counted, then by HSE06's own states, at 0 and −1, (0/−1) lies 0.13 eV above the valence-band top. The energy of so spread a hole depends on the cell. At its one k-point, the perfect crystal's highest filled level lies 0.25 eV below the valence-band top, and the hole gains up to 0.14 eV by exchange with itself."]}, "run_times": {"this_property": ["Our DFT code, r²SCAN single point (8 atoms, 60 k-points): 5 s on 4 vCPUs (Intel Xeon).", "Our DFT code, HSE06 single point with band energies (8 atoms, 5×5×5 k-mesh, bands at 3 k-points): 59 s on 16 vCPUs (Intel Xeon).", "Our DFT code, r²SCAN single point with band energies (8 atoms, 128 k-points, bands at 4 k-points): 8 s on 4 vCPUs (Intel Xeon).", "Our DFT code, r²SCAN DFPT Γ-point phonons, permittivity and Born charges with their ground state (8 atoms, 128 k-points, 320-point k-mesh for the field's response in a reduced basis): 3.0 min on 16 vCPUs (Intel Xeon).", "pydefect, finite-size charge corrections, 6 runs: 1 to 2 s each on 4 vCPUs (AMD EPYC), summing to 11 s.", "Its runs, timed or not, include those on the perfect crystal, and the semilocal search for the defect's structures."]}}